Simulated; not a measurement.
{"formula": "HfCoPt6", "space_group": "P4/mmm", "property": "magnetic moments under pressure", "method": {"name": "r²SCAN, from cells of slightly less and more volume with the shape and atoms relaxed, at 0 K", "program": "dft", "known_error": "In our tests of r²SCAN on three strongly magnetic metals, the net moment's fall with pressure was within 12% of the measured one in two of them, but three times too small in YFe₂, and in 29 crystals whose d ln m/d ln V was 1 or more, another meta-GGA found no magnetic order in half, and typically differed by a factor of two in the rest."}, "notes": ["The values leave out spin–orbit coupling.", "The remaining notes are on the crystal's structure and ground state.", "r²SCAN puts the magnetic metals Cr, Fe and Co too low in energy beside many of their compounds, so one that has been made can seem unstable, most of all where that element is among its competing phases.", "r²SCAN can give a metal moments that are too large, or that the real one lacks, and can choose the wrong order."], "caution": "Some of these results are doubtful; see the notes after them.", "values": {"log_moment_slope_with_log_volume": 0.48, "hydrostatic_bulk_modulus_GPa": 244}, "structure": {"cell": {"a": 5.591, "c": 3.928}, "sites": [["Hf", "1a", 0, 0, 0], ["Co", "1c", 0.5, 0.5, 0], ["Pt", "2f", 0, 0.5, 0], ["Pt", "4k", 0.2533, 0.2533, 0.5]], "relaxed_in": "r²SCAN", "starting_structure": "a calculated one from the Alexandria database"}, "ground_state": {"method": "r²SCAN", "program": "dft", "energy_above_hull_meV_per_atom": 9, "magnetic_order": "ferromagnetic"}, "notes_on_the_results": {"notes": ["With 2% less and more volume (steps of 0.02 in ln V), and the shape and atoms relaxed, in the same magnetic order, the pressure changes by +5.14 and −4.63 GPa, which is a bulk modulus of 244 GPa. Each 1% of volume changes a by 0.34% and c by 0.32%.", "The integral of the spin density's size, which is 0.44 μB per atom, changes by −0.96% when squeezed and by +0.96% when stretched, so d ln m/d ln V is 0.48. The net moment changes by −0.023 and +0.024 μB per formula unit.", "Its elastic constants didn't settle whether the structure is mechanically stable, and these results are for it with its symmetry kept."]}, "run_times": {"this_property": ["r²SCAN relaxation in a fixed cell, 5 runs (8 atoms, 700 k-points, spin-polarised): from 22 s (3 steps) to 33 s (2 steps) on 16 vCPUs, summing to 2.3 min."]}}